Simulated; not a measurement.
{"formula": "Na4SrAs2", "space_group": "R-3m", "property": "refractive index and optical absorption", "method": {"name": "r²SCAN+rVV10 by independent particles, moved to HSE06's gap, without excitons, local fields, phonons or spin–orbit coupling", "program": "dft", "known_error": "In our tests on 54 crystals with direct gaps over 1.2 eV, it missed the refractive index measured below the gap by 3% on average, while Abbe numbers were about a quarter too high, and absorption near the edge was often only half the measured."}, "notes": ["The onsets share the error of HSE06's gap. In our tests on 150 semiconductors to which it gave 1 to 4 eV, HSE06 missed the measured gap by 0.3 eV on average, and was up to about 1 eV too narrow in ionic ones."], "caution": "Some of these results are doubtful; see the notes after them.", "structure": {"cell": {"a": 4.93, "c": 24.977}, "sites": [["Na", "6c", 0, 0, 0.1381], ["Na", "6c", 0, 0, 0.4099], ["Sr", "3a", 0, 0, 0], ["As", "6c", 0, 0, 0.258]], "relaxed_in": "r²SCAN+rVV10", "starting_structure": "a calculated one from the Alexandria database"}, "values": {"refractive_index_at_long_wavelengths": 2.76, "electronic_permittivity": 7.61, "refractive_index_at_589_nm": 3.23, "refractive_index_at_589_nm_by_polarisation": {"across c": 3.21, "along c": 3.29}, "birefringence_at_long_wavelengths": 0.11, "birefringence_at_589_nm": 0.077, "abbe_number": null, "onset_of_direct_absorption_at_1_per_μm_eV": 1.23, "onset_above_band_gap_eV": 0.1, "onset_of_direct_absorption_at_10_per_μm_eV": 2.3, "direct_absorption_at_589_nm_per_μm": 7.9, "efficiency_of_an_ideal_solar_cell_0.5_μm_thick_by_direct_absorption_percent": 29.8}, "ground_state": {"method": "r²SCAN+rVV10", "program": "dft", "energy_above_hull_meV_per_atom": 38, "magnetic_order": "none"}, "notes_on_the_results": {"notes": ["Every transition is moved up by 0.09 eV, which makes the least direct gap 1.16 eV, as in HSE06. The band gap in HSE06 is 1.13 eV, and without phonons nothing is absorbed between the two.", "The transition across r²SCAN+rVV10's least direct gap, at Γ, is allowed: its Kane energy 2|p|²/m is 3.36 eV, as a mean over polarisations (0.00 across c and 10 along c). Another strong transition lies only 0.06 eV higher, and isn't counted.", "Some polarisation reaches 1 per μm at 1.18 eV, and at 1.26 eV all of them do, a spread of 0.08 eV. By axis, it is first reached at 1.26 eV across c and 1.18 eV along c.", "Up to 8 eV, the mean ε₂, smoothed by 0.1 eV, has peaks of 15 at 3.2 eV and 7.1 at 5.4 eV.", "Light of 589 nm lies above the direct gap, so the index there is the real part of a complex one, which we haven't tested and which can change fast with the wavelength. The mean index rises by 0.5801 from 656 to 486 nm, for an Abbe number of 3.9, which doesn't count, since the crystal absorbs at or near those wavelengths.", "Sunlight (AM1.5G) offers 43.3 mA/cm² above the band gap of 1.13 eV, of which a film 500 nm thick on a mirror, with no reflection at its front, absorbs 38.7. With only the radiative loss of a perfect absorber with that gap, a film's efficiency would be 29.8%.", "The remaining notes are on the crystal's structure and ground state.", "At its size, the gap in r²SCAN+rVV10 is typically 20 to 40% too narrow, by our tests, and can be under half the real one."]}, "run_times": {"this_property": ["HSE06 single point with band energies (7 atoms, 108 k-points, bands at 2 k-points): 40 s on 16 vCPUs (Intel Xeon).", "r²SCAN+rVV10 single point with independent-particle optics (7 atoms, 108 k-points, 76 bands, k·p interpolation between the k-points): 19 s on 4 vCPUs (Intel Xeon).", "r²SCAN+rVV10 single point with independent-particle optics (7 atoms, 108 k-points, 1 k-point for the optics, 17 empty bands): 25 s on 4 vCPUs (Intel Xeon).", "Together these used 14 vCPU-minutes."]}}